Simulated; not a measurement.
{"formula": "La7Pt2Ge2", "space_group": "Imm2", "property": "relaxed structure and formation energy", "method": {"name": "r²SCAN", "program": "dft", "known_error": "On alloys and other crystals with few anions or none in our tests, it missed measured formation enthalpies by 0.05 eV per atom and volumes by 1.5% on average. Its competing phases and elements may have used any of our builds. Put on one zero, their energies agreed within 0.13 meV per atom in nine of ten, but about one magnetic run in fifty ended in another state."}, "notes": ["A learned potential took the relaxation's first steps, and DFT finished it. No distortion of lower symmetry was looked for, except any that an order of spins or orbitals brings, so the crystal may be unstable against one.", "The values with spin–orbit coupling rest on a further run, with no atom moved and the spins started along c. All the others leave it out.", "The hull is built from a list of measured and predicted phases of these elements, in the same method. Most of those were relaxed by a learned potential and then loosely by DFT, which in a few left the potential's cell as it was.", "In our tests the cohesive energies of 22 transition metals missed by 0.4 eV per atom on average, and a compound carries its elements' errors in proportion.", "The states at the Fermi level are averaged over about 0.1 eV.", "A label such as La1 counts that element's sites, in the structure's order.", "The formation energy is relative to double hcp La, fcc Pt and diamond Ge.", "Our list of phases has no other structure of this formula, so none was compared.", "r²SCAN can give a metal moments that are too large, or that the real one lacks, and can choose the wrong order."], "values": {"formation_energy_eV_per_atom": -0.847, "energy_above_hull_meV_per_atom": 72, "cohesive_energy_eV_per_atom": 5.09, "band_gap_eV": 0.0, "states_at_fermi_level_per_eV_per_atom": 0.8, "unenhanced_sommerfeld_coefficient_mJ_per_K2_per_mol_of_atoms": 1.88, "density_g_per_cm3": 7.66, "volume_Å3_per_atom": 29.71, "magnetic_order": "ferromagnetic", "kind_of_order_is_decided_in_this_method": true, "net_moment_μB_per_formula_unit": 3.04, "formation_energy_with_spin_orbit_eV_per_atom": -0.839, "band_gap_with_spin_orbit_eV": 0.0, "states_at_fermi_level_with_spin_orbit_per_eV_per_atom": 0.83, "dimensions_of_bonding": 3, "is_polar": true, "nearest_neighbours_Å": {"La–Pt": 2.88, "La–Ge": 3.09}, "neighbours": {"La1": "3 Pt (2 at 3.26 and 1 at 3.33 Å), 2 Ge at 3.47 Å and 8 La (4 at 3.71 and 4 at 3.94 Å)", "La2": "3 Pt (1 at 3.12 and 2 at 3.23 Å), 2 Ge at 3.21 Å and 6 La at 3.35 to 3.98 Å", "La3": "1 Pt at 2.88 Å, 3 Ge (2 at 3.09 and 1 at 3.25 Å) and 7 La at 3.65 to 3.81 Å", "La4": "2 Pt at 2.99 Å, 3 Ge (2 at 3.29 and 1 at 3.73 Å) and 9 La at 3.72 to 4.18 Å", "Pt1": "7 La (4 at 2.99, 2 at 3.12 and 1 at 3.33 Å)", "Pt2": "8 La (2 at 2.88, 4 at 3.23 and 2 at 3.26 Å, the nearest two 136° apart)", "Ge": "9 La at 3.09 to 3.73 Å"}, "lowest_mixture_of_other_formulas": [{"formula": "La7Pt3", "space_group": "P6_3mc", "share_of_atoms": 0.505, "formation_energy_eV_per_atom": -0.844, "structure_is_from": "the Materials Project"}, {"formula": "La4Ge3", "space_group": "I-43d", "share_of_atoms": 0.424, "formation_energy_eV_per_atom": -0.974, "structure_is_by_analogy": true}, {"formula": "La4Pt3", "space_group": "R-3c", "share_of_atoms": 0.071, "formation_energy_eV_per_atom": -1.126, "structure_is_from": "Alexandria"}], "energy_above_that_mixture_meV_per_atom": 72}, "structure": {"cell": {"a": 4.406, "b": 14.789, "c": 10.03}, "sites": [["La", "2a", 0, 0, 0], ["La", "4d", 0, 0.1132, 0.4054], ["La", "4d", 0, 0.3193, 0.6327], ["La", "4d", 0, 0.371, 0.2352], ["Pt", "2a", 0, 0, 0.6682], ["Pt", "2b", 0, 0.5, 0.7393], ["Ge", "4d", 0, 0.2293, 0.9282]], "relaxed_in": "r²SCAN", "before_relaxation": {"source": "a calculated one from the Alexandria database", "space_group": "Imm2", "cell": {"a": 4.351, "b": 15.116, "c": 9.911}, "sites": [["La", "2a", 0, 0, 0], ["La", "4d", 0, 0.1139, 0.3937], ["La", "4d", 0, 0.3121, 0.6262], ["La", "4d", 0, 0.3723, 0.2293], ["Pt", "2a", 0, 0, 0.658], ["Pt", "2b", 0, 0.5, 0.7153], ["Ge", "4d", 0, 0.2299, 0.9172]]}}, "run_times": {"relaxation_and_ground_state": ["The learned potential PET-MAD, first guess at the structure, which DFT may not use (11 atoms): 15 s on 4 vCPUs (AMD EPYC).", "r²SCAN single point, 4 runs (11 atoms): from 27 s (128 k-points, light settings) to 2.9 min (128 k-points, spin-polarised, light settings) on 4 vCPUs (AMD EPYC), summing to 5.9 min.", "r²SCAN single point, 13 runs (spin-polarised): from 35 s (11 atoms, 144 k-points, light settings) to 4.1 min (44 atoms, 32 k-points, light settings) on 16 vCPUs (AMD EPYC), summing to 25 min.", "r²SCAN relaxation (11 atoms, 135 k-points, spin-polarised, 7 steps): 99 s on 16 vCPUs (AMD EPYC).", "r²SCAN single point with band energies (11 atoms, 384 k-points, bands at 148 k-points, spin-polarised): 2.0 min on 16 vCPUs (AMD EPYC).", "r²SCAN single point with density of states (11 atoms, 81 k-points, 648-point k-mesh for the density of states, spin-polarised): 67 s on 16 vCPUs (AMD EPYC).", "r²SCAN+SOC single point with density of states (11 atoms, 81 k-points, 648-point k-mesh for the density of states): 3.8 min on 16 vCPUs (AMD EPYC).", "Together these used 9.3 vCPU-hours."]}}